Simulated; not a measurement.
{"formula": "ScPd3Zn2", "space_group": "Cmmm", "property": "orbital make-up of the electronic states", "method": {"name": "r²SCAN, with Löwdin's projections of the states", "program": "our DFT code", "known_error": "In our tests on 61 crystals, our DFT code and VASP agreed within 0.05 eV on a centre and 1 point on a share nine times in ten, but another choice of orbitals often changes a share by 10 to 60% of itself, and typically moves a centre by 0.1 eV, or by 0.3 for an early metal's d and 0.7 for a metal's p."}, "notes": ["Our DFT code projects the states on free atoms' orbitals, made orthogonal by Löwdin's method, and our own script averages over energy, so counts and shares are approximate.", "A shell's centre is the mean energy of the middle 80% of its filled states, over all its element's atoms, and its marks are the means around their 10% and 90% points. Its count includes its share of the bonds, so a formally empty shell has one too.", "In our tests against measurement (in arXiv:1505.05245 and arXiv:2007.11150), r²SCAN put the d states of Zn and Cd 1.6 to 3.2 eV too high.", "Energies are from the Fermi level, and states are counted down to −12 eV, or −17 for Sc 3d and Zn 3d. A shell may have gaps between its marks, so its centre is a mean and needn't be a level. Weight in a distant band can pull a mark far out, and the centre too.", "Densities of states are of both spins, and are converged to about 5%, except beside narrow peaks and in dips. Those at the Fermi level are averaged over about 0.1 eV, so beside a steep edge they take in its tail.", "The d shell of Sc is wide enough to take in part of the neighbours' states, so its weight in the filled states and at the Fermi level can be too high."], "caution": "Some of these results are doubtful; see the notes after them.", "values": {"filled_shells": {"Sc 3d": {"electrons_per_atom": 1.9, "centre_eV": -3.14, "lower_mark_eV": -5.8, "upper_mark_eV": -0.6}, "Pd 4d": {"electrons_per_atom": 9.4, "centre_eV": -3.71, "lower_mark_eV": -5.3, "upper_mark_eV": -2.4}, "Zn 3d": {"electrons_per_atom": 10.0, "centre_eV": -7.66, "lower_mark_eV": -7.9, "upper_mark_eV": -7.1}}, "states_at_the_fermi_level_per_eV_per_atom": 0.26, "mean_states_per_eV_per_atom_in_ranges_from_the_fermi_level": {"−1.5 to 0 eV": 0.27, "−0.3 to 0 eV": 0.23, "0 to 0.3 eV": 0.33, "0 to 1.5 eV": 0.53}, "shares_at_the_fermi_level_percent": {"Sc 3d": 22, "Pd 4d": 18, "Zn 3d": 1, "the rest": 59}, "states_at_the_fermi_level_per_eV_per_atom_of_its_element": {"Sc 3d": 0.34, "Pd 4d": 0.094, "Zn 3d": 0.006}}, "structure": {"cell": {"a": 4.111, "b": 12.174, "c": 3.607}, "sites": [["Sc", "2a", 0, 0, 0], ["Pd", "2c", 0.5, 0, 0.5], ["Pd", "4j", 0, 0.1698, 0.5], ["Zn", "4i", 0, 0.3309, 0]], "relaxed_in": "r²SCAN", "starting_structure": "a calculated one, made by putting other elements into a structure from the Materials Project or the Crystallography Open Database and relaxing it with the learned potential PET-OMat"}, "ground_state": {"method": "r²SCAN", "program": "our DFT code", "energy_above_hull_meV_per_atom": 15, "magnetic_order": "none"}, "notes_on_the_results": {"notes": ["Within 1.5 eV of the Fermi level the density of states, per eV and atom and averaged over about 0.1 eV, is highest (0.84) at the upper end of that range. Within 1.5 eV of the Fermi level it is lowest (0.23) at −0.25 eV.", "The rest of the states lies in shells that aren't named, such as most elements' outer s, or in no orbital, as between the atoms. At the Fermi level it is so large that the named shells are a poor description. Most metals' empty p shells aren't projected on, so their neighbours' counts and shares take in part of that weight."]}, "run_times": {"this_property": ["Our DFT code, r²SCAN single point with density of states (6 atoms, 810 k-points, 5,202-point k-mesh for the density of states): 19 s on 16 vCPUs (AMD EPYC)."]}}